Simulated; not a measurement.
{"formula": "RuAsTe", "space_group": "P2_1/c", "property": "spin–orbit splittings at the band edges", "method": {"name": "r²SCAN with spin–orbit coupling", "program": "dft", "known_error": "In our tests on 11 semiconductors with no atom heavier than tellurium, r²SCAN's split-off energies were typically 5% under the measured ones (in Carrier and Wei, arXiv:cond-mat/0403409), while its gaps are usually too narrow, and its spin splittings have had only one test against measurement (Sakano et al., arXiv:1205.3005)."}, "notes": ["The bands, and so the gap, were made self-consistent with spin–orbit coupling, with no atom moved.", "The crystal has an inversion, which with time reversal keeps every level twofold, so no band's spins are split.", "Coordinates of k are in the reciprocal axes of the conventional cell."], "caution": "The crystal's structure or ground state is in some doubt; see the notes after the results.", "values": {"r²SCAN_gap_without_the_coupling_eV": 1.08, "r²SCAN_gap_with_the_coupling_eV": 1.04, "valence_top_at": "zone-boundary point k = (0.5, 0, 0)", "conduction_bottom_at": "zone-boundary point k = (0.5, 0.5, −0.5)", "valence_spin_splitting_meV": 0, "valence_spin_splitting_coefficient_α_eV_Å": 0, "conduction_spin_splitting_meV": 0, "conduction_spin_splitting_coefficient_α_eV_Å": 0}, "structure": {"cell": {"a": 6.396, "b": 6.327, "c": 6.439, "beta": 113.39}, "sites": [["Ru", "4e", 0.215, 0.009, 0.2056], ["As", "4e", 0.1462, 0.1436, 0.8309], ["Te", "4e", 0.344, 0.6247, 0.134]], "relaxed_in": "r²SCAN", "starting_structure": "a calculated one from the Materials Project"}, "ground_state": {"method": "r²SCAN", "program": "dft", "energy_above_hull_meV_per_atom": 0, "magnetic_order": "none"}, "notes_on_the_results": {"notes": ["Without the coupling, neither edge is a threefold level that lies clear of the other bands, so no split-off energy is given.", "The remaining notes are on the crystal's structure and ground state.", "Without spin–orbit coupling, a narrow gap in r²SCAN of a compound of Sb, Te, Hg or Tl can be too wide as well as too narrow."]}, "run_times": {"this_property": ["r²SCAN+SOC single point with band energies (12 atoms, 40 k-points, with a search for the band edges over many further k-points): 15 s on 16 vCPUs (AMD EPYC)."]}}